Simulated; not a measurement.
{"formula": "Bi3AlSe6", "space_group": "Cmc2_1", "property": "relaxed structure and formation energy", "method": {"name": "r²SCAN+rVV10", "program": "dft"}, "notes": ["The values with spin–orbit coupling rest on a further run, with no atom moved. All the others leave it out. In our tests on four compounds of Pb, formation energies lay 0.12 eV per atom below measured enthalpies on average without the coupling, and 0.03 below with it.", "The hull is built from a list of measured and predicted phases of these elements, in the same method. Most of those were relaxed by a learned potential and then loosely by DFT, which in a few left the potential's cell as it was.", "Without spin–orbit coupling, which lowers free atoms of Tl, Pb, Bi and Po, the cohesive energy is too high.", "A label such as Bi1 counts that element's sites, in the structure's order.", "The formation energy is relative to rhombohedral Bi, fcc Al and trigonal Se.", "Our list of phases has no other structure of this formula, so none was compared.", "Without spin–orbit coupling, the gap in r²SCAN+rVV10 of a compound of Pb, Bi or Po can be far wider than the real one, as it is in PbTe and Bi₂Te₃.", "With spin–orbit coupling a gap in r²SCAN+rVV10 is usually too narrow, so it needn't be nearer the real one than the gap without."], "caution": "Some of these results are doubtful; see the notes after them.", "structure": {"cell": {"a": 11.452, "b": 14.166, "c": 6.831}, "sites": [["Bi", "4a", 0, 0.1013, 0], ["Bi", "8b", 0.1845, 0.3983, 0.0919], ["Al", "4a", 0, 0.3009, 0.6327], ["Se", "4a", 0, 0.2792, 0.2896], ["Se", "4a", 0, 0.4555, 0.7748], ["Se", "8b", 0.1622, 0.0309, 0.2984], ["Se", "8b", 0.165, 0.234, 0.8008]], "relaxed_in": "r²SCAN+rVV10", "before_relaxation": {"source": "a calculated one from the Alexandria database", "space_group": "Cmc2_1", "cell": {"a": 11.604, "b": 14.472, "c": 6.888}, "sites": [["Bi", "4a", 0, 0.1014, 0], ["Bi", "8b", 0.1841, 0.3946, 0.0728], ["Al", "4a", 0, 0.3022, 0.628], ["Se", "4a", 0, 0.282, 0.2827], ["Se", "4a", 0, 0.4547, 0.7743], ["Se", "8b", 0.162, 0.0261, 0.2899], ["Se", "8b", 0.1638, 0.234, 0.7941]]}}, "values": {"formation_energy_eV_per_atom": -0.519, "energy_above_hull_meV_per_atom": 59, "cohesive_energy_eV_per_atom": 3.28, "band_gap_eV": 1.19, "gap_is_direct": false, "least_direct_gap_eV": 1.42, "density_g_per_cm3": 6.76, "volume_Å3_per_atom": 27.7, "magnetic_order": "none", "formation_energy_with_spin_orbit_eV_per_atom": -0.433, "band_gap_with_spin_orbit_eV": 0.92, "least_direct_gap_with_spin_orbit_eV": 1.0, "dimensions_of_bonding": 3, "is_polar": true, "nearest_neighbours_Å": {"Al–Se": 2.36, "Bi–Se": 2.85}, "neighbours": {"Bi1 and Bi2": "7 Se at 2.85 to 3.21 Å", "Al": "4 Se (1 at 2.36, 1 at 2.40 and 2 at 2.41 Å) [AlSe₄ tetrahedron, angles 100 to 121°]", "Se1 and Se4": "1 Al at 2.36 to 2.41 Å and 3 Bi at 2.92 to 3.20 Å", "Se2": "1 Al at 2.40 Å and 4 Bi (2 at 3.13 and 2 at 3.21 Å)", "Se3": "4 Bi (1 at 2.85, 2 at 2.93 and 1 at 2.98 Å)"}, "shortest_distances_of_other_pairs_Å": {"Bi–Al": 3.78}, "lowest_mixture_of_other_formulas": [{"formula": "Bi2Se3", "space_group": "R-3m", "share_of_atoms": 0.75, "formation_energy_eV_per_atom": -0.439, "structure_is_from": "the Materials Project"}, {"formula": "Al2Se3", "space_group": "Pnma", "share_of_atoms": 0.25, "formation_energy_eV_per_atom": -0.996, "structure_is_by_analogy": true}], "energy_above_that_mixture_meV_per_atom": 59}, "notes_on_the_results": {"notes": ["DFT reaches this structure both by itself and after a learned potential has taken the relaxation's first steps. No distortion of lower symmetry was looked for, except any that an order of spins or orbitals brings, so the crystal may be unstable against one.", "Through its 7 Se, Bi1 shares edges with 8 Bi and 1 Al, and corners with 2 Bi and 1 Al. Through its 7 Se, Bi2 shares a face with 1 Bi, edges with 5 Bi and 1 Al, and corners with 5 Bi and 3 Al. Through its 4 Se, Al shares edges with 3 Bi, and corners with 7 Bi.", "The Al₂Se₃ in the mixture lies 5 meV per atom below a measured form, which is in space group Cc (COD 2310488).", "No moments survive from a start with parallel spins.", "The band gap is indirect, from the zone-boundary point k = (0, 1, 0) to the zone-boundary point k = (0, 0, 0.5). The least direct gap lies at the zone-boundary point k = (0, 1, 0). Here k is in the reciprocal axes of the conventional cell.", "Its band edges weren't searched for again with spin–orbit coupling, so its gap with that may be too wide."], "on_the_method": {"known_error": "On compounds with a large volume per atom in our tests, it missed measured formation enthalpies by 0.06 eV per atom and volumes by 1.7% on average. Its competing phases and elements may have used any of our builds. Put on one zero, their energies agreed within 0.13 meV per atom in nine of ten, but about one magnetic run in fifty ended in another state."}}, "run_times": {"relaxation_and_ground_state": ["The learned potential PET-MAD, first guess at the structure, which DFT may not use (20 atoms): 13 s on 4 vCPUs (AMD EPYC).", "r²SCAN+rVV10 single point, 3 runs (20 atoms, 16 k-points): from 14 s to 36 s (spin-polarised) on 4 vCPUs (AMD EPYC), summing to 80 s.", "r²SCAN+rVV10 single point (20 atoms, 80 k-points): 16 s on 16 vCPUs (AMD EPYC).", "r²SCAN+rVV10 relaxation, 2 runs (20 atoms, 16 k-points): 18 s (8 steps) and 22 s (10 steps) on 16 vCPUs (AMD EPYC).", "r²SCAN+rVV10 single point with band energies, 3 runs (20 atoms, 16 k-points): from 16 s (bands at 25 k-points) to 22 s (bands at 47 k-points) on 16 vCPUs (AMD EPYC), summing to 56 s.", "r²SCAN+rVV10+SOC single point with band energies (20 atoms, 16 k-points, bands at 9 k-points): 39 s on 16 vCPUs (AMD EPYC).", "Together these used 46 vCPU-minutes."]}}